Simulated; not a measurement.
{"formula": "HgPdF5", "space_group": "C2/c", "property": "magnetic ground state among collinear orders", "method": {"name": "r²SCAN", "program": "dft", "known_error": "On insulators without a U in our tests, it told rightly whether a magnet has a net moment or is an antiferromagnet in 124 of 135, missed measured ordered moments by 0.4 μB on average, and gave an order to 9 of 22 that really have none. Its competing phases and elements may have used any of our builds. Put on one zero, their energies agreed within 0.13 meV per atom in nine of ten, but about one magnetic run in fifty ended in another state."}, "notes": ["The moments are spins alone, and a site's is that within a sphere whose radius is about 0.4 of its atom's shortest bond.", "The values with spin–orbit coupling rest on a further run, with no atom moved and the spins started along c. All the others leave it out."], "caution": "Some of these results are doubtful; see the notes after them.", "values": {"magnetic_order": "antiferromagnetic", "kind_of_order_is_decided_in_this_method": true, "net_moment_μB_per_formula_unit": 0.0, "site_moments_μB": {"Pd": [0.48, -0.48]}, "with_spin_orbit": {"sizes_of_spin_moments_μB": {"Pd": 0.47}}, "without_it_on_the_same_k_points": {"sizes_of_spin_moments_μB": {"Pd": 0.48}}, "list_of_orders": [{"order": "the ground state's order (spins opposed in all of the Pd–Pd pairs at 4.14 Å and all at 5.35 Å)", "energy_meV_per_magnetic_atom": -57}, {"order": "spins opposed in all of the Pd–Pd pairs at 4.14 Å and half at 5.35 Å", "energy_meV_per_magnetic_atom": -56}, {"order": "spins opposed in all of the Pd–Pd pairs at 4.14 Å and none at 5.35 Å", "energy_meV_per_magnetic_atom": -55}, {"order": "no moments", "energy_meV_per_magnetic_atom": 0}]}, "structure": {"cell": {"a": 8.727, "b": 6.187, "c": 8.27, "beta": 113.98}, "sites": [["Hg", "4e", 0, 0.4698, 0.25], ["Pd", "4a", 0, 0, 0], ["F", "4e", 0, 0.0852, 0.25], ["F", "8f", 0.0705, 0.2999, 0.993], ["F", "8f", 0.2286, 0.1036, 0.6313]], "relaxed_in": "r²SCAN", "starting_structure": "a calculated one from the Alexandria database"}, "ground_state": {"method": "r²SCAN", "program": "dft", "energy_above_hull_meV_per_atom": 32}, "notes_on_the_results": {"notes": ["By their coarse meshes of k-points, the list's energies can be several meV off.", "Spins are opposed in all of the Pd–Pd pairs at 4.13 Å and in all at 5.35 Å. The spins form alternating (1 0 −1) layers, 3.6 Å apart. The pairs that F bridges at over 140° are Pd–F–Pd at 4.13 Å (151°), all opposed.", "This is the lowest state found from 13 collinear starts. The list's distances and energies, per Pd, are from rougher runs with fewer k-points, on the structure relaxed from parallel spins. With the two compared states relaxed and with the full k-points, this state lies 75 meV per Pd below the state without moments. In the list, the state at 0 is a metal.", "Without a U, the gap in r²SCAN of a compound with moments on an open d shell can be several times too narrow."]}}